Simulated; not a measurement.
{"formula": "SrSi(BO3)2", "space_group": "R-3", "property": "band gap", "method": {"name": "HSE06, without phonons or spin–orbit coupling, but for the values that name the coupling", "program": "dft"}, "notes": ["HSE06's band edges were sought on its k-mesh, at points where the ground state's bands lie at or near their edges, and where its own levels pointed to a narrower gap. So a place that symmetry doesn't fix is usually taken from those bands, and is only rough.", "Coordinates of k are in the reciprocal axes of the conventional cell."], "values": {"band_gap_eV": 7.51, "gap_type": "indirect", "valence_top_at": "near k = (0.49, −0.45, 0.16)", "conduction_bottom_at": "zone-boundary point k = (0, 0, 1.5)", "least_direct_gap_eV": 7.69, "least_direct_gap_at": "zone-boundary point k = (0, 0, 1.5)", "band_gap_with_spin_orbit_eV": 7.51}, "structure": {"cell": {"a": 4.688, "c": 16.048}, "sites": [["Sr", "3a", 0, 0, 0], ["Si", "3b", 0, 0, 0.5], ["B", "6c", 0, 0, 0.2268], ["O", "18f", 0.01, 0.4205, 0.8984]], "relaxed_in": "r²SCAN", "starting_structure": "a calculated one from the Open Quantum Materials Database"}, "ground_state": {"method": "r²SCAN", "program": "dft", "energy_above_hull_meV_per_atom": 85, "band_gap_eV": 6.38, "magnetic_order": "none"}, "notes_on_the_results": {"notes": ["Spin–orbit coupling doesn't change the gap in r²SCAN on this structure, and so is taken not to change HSE06's."], "on_the_method": {"known_error": "In our tests on 19 crystals other than halides to which it gave over 6 eV, HSE06 missed the measured gap, mostly an edge of absorption, by 0.65 eV on average, and was usually too narrow."}}, "run_times": {"this_property": ["HSE06 single point with band energies (10 atoms, 4×4×4 k-mesh, bands at 1 k-point): 11 s on 16 vCPUs (AMD EPYC).", "r²SCAN+SOC single point with band energies (10 atoms, 100 k-points, with a search for the band edges over many further k-points): 7 s on 16 vCPUs (AMD EPYC).", "Together these used 4.8 vCPU-minutes.", "Of these, the runs added for a study of the band edges with spin–orbit coupling (methods run: r²SCAN+SOC) used 1.9 vCPU-minutes.", "A calculation may also rest on runs that weren't added for it."]}}